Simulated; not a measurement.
{"formula": "CoGaSn2Te", "space_group": "P4/mmm", "property": "optical response and colour of a metal", "method": {"name": "r²SCAN", "program": "dft", "known_error": "In our tests on 21 metals, its reflectance near 633 nm missed the measured one by 4 percentage points in the median, but by 19 to 28 in copper, TiN and AuAl₂, and in an earlier test by 38 in VN."}, "notes": ["The spectrum is that of independent particles, without local fields or spin–orbit coupling. The free electrons' damping isn't calculated, but taken as 0.1 eV. The transitions between bands are smeared by 0.1 eV, and their lifetimes, which would smooth peaks and dips, are left out.", "A reflectance is a flat surface's at normal incidence, and the colour is that of its mirror reflection in daylight. They and ε are means over polarisations. The film is free-standing and has that mean ε, and the sunlight is AM1.5G. The sphere is far smaller than the wavelength, and a value for a range is a mean over photon energy.", "The lowest plasmon is taken as the first energy at which ε₁ rises through zero with an ε₂ under 2, or under 5 if that zero is sharp. The strongest peak of energy loss can lie far higher. Over 8 eV ε₁ often grazes zero, so the plasmon can be many eV wide, and another zero could have counted. Its energy hasn't been tested against measurement."], "structure": {"cell": {"a": 4.98, "c": 4.635}, "sites": [["Co", "1a", 0, 0, 0], ["Ga", "1b", 0, 0, 0.5], ["Sn", "2f", 0, 0.5, 0], ["Te", "1d", 0.5, 0.5, 0.5]], "relaxed_in": "r²SCAN", "starting_structure": "a calculated one from the Alexandria database"}, "values": {"unscreened_plasma_energy_of_free_electrons_eV": 1.66, "least_unscreened_plasma_energy_over_polarisations_eV": 1.49, "polarisation_of_plasmon_and_onset": "along c", "lowest_plasmon_eV": 15.04, "interband_onset_eV": null, "reflectance_percent": {"450 nm": 65, "550 nm": 61, "633 nm": 57, "650 nm": 57}, "permittivity_at_633_nm": {"ε1": 28, "ε2": 32}, "interband_ε2": {"0.5 eV": 8.4, "0.75 eV": 7.0, "1 eV": 8.5, "1.25 eV": 15, "1.5 eV": 18, "2 eV": 33, "3 eV": 27, "5 eV": 6.4}, "colour_CIELAB": {"L*": 82, "a*": -1, "b*": -4, "C*": 4}, "sunlight_absorbed_by_an_opaque_piece_percent": 44, "daylight_through_a_10_nm_film_percent": 9, "width_of_hyperbolic_range_eV": 0.0, "absorption_of_a_small_sphere_in_water_um2_per_um3": {"400 to 700 nm": 6.3, "700 to 1350 nm": 1.5}, "mean_interband_ε2_from_800_to_2500_nm": 11}, "ground_state": {"method": "r²SCAN", "program": "dft", "energy_above_hull_meV_per_atom": 139, "magnetic_order": "none"}, "notes_on_the_results": {"notes": ["The free electrons' plasma energy is 1.66 eV (1.5 across c and 2.0 along c). The plasmon is given for light polarised along c, where the crystal conducts best. That polarisation's ε₁ first rises through zero at 0.36 eV, but with an ε₂ of 9.4 that is too damped to count as a plasmon. The lowest zero that is sharp, or has little loss, is the plasmon at 15.04 eV.", "Up to 8 eV, the mean ε₂ of the transitions between bands has a local peak of 46 at 2.5 eV. For light polarised along c, the ε₂ of the transitions between bands is already over 1 at 0.3 eV, the lowest energy that is looked at, so no onset is given. A clear window, in which it stays under 1 just above the plasmon, is looked for only where the plasmon lies under 5 eV.", "The absorption of a small sphere of it in water has no strong, clear peak between 0.5 and 5 eV, but rises to 58 μm² per μm³ by 5 eV. The sphere's plasmon needs ε₁ near −3.5 and a small ε₂.", "From 0.3 eV, the lowest energy that is looked at, to 0.35 eV, ε₁ is negative for one polarisation and positive for another. But to count as hyperbolic it has to be larger in size than ε₂ in both, and no such range is 0.05 eV wide. Within that stretch it comes nearest at 0.32 eV, where ε is 11 + 23i across c and −6.5 + 12i along c."]}, "run_times": {"this_property": ["r²SCAN single point with independent-particle optics (5 atoms, 500 k-points, 76 bands, k·p interpolation between the k-points): 58 s on 4 vCPUs (AMD EPYC)."]}}